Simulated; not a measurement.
{"formula": "MoMn2", "space_group": "Fd-3m", "property": "magnetic ordering temperature, exchange couplings and magnons", "method": {"name": "r²SCAN linear response, with a classical Monte Carlo", "program": "The DFT code and UppASD 6.0.2"}, "notes": ["The spins are turned slightly, with all the electrons free to relax, and the energy is mapped on E = −Σ J e·e over pairs of unit vectors, so a positive J favours parallel spins.", "The model leaves out anisotropy, which can hold a collinear order against a small gain.", "The Curie–Weiss temperature is much rougher than an ordering temperature, and can have the wrong sign where couplings compete.", "A coupling's neighbours are the number of such pairs that an atom of its first site has, on average.", "The remaining notes are on the crystal's structure and ground state.", "r²SCAN can give a metal moments that are too large, or that the real one lacks, and can choose the wrong order."], "caution": "Some of these results are doubtful; see the notes after them.", "values": {"neel_temperature_K": null, "mean_field_temperature_K": null, "curie_weiss_temperature_K": -2710, "model_keeps_the_order": false, "magnon_bandwidth_meV": null, "mean_spins_with_what_they_induce_μB": {"Mn": 2.81}, "chief_couplings": [{"pair": "Mn–Mn", "distance_Å": 2.44, "neighbours": 2, "spins": "opposed", "J_meV": -126.0}, {"pair": "Mn–Mn", "distance_Å": 2.44, "neighbours": 4, "spins": "half opposed", "J_meV": -12.0}, {"pair": "Mn–Mn", "distance_Å": 4.23, "neighbours": 2, "spins": "parallel", "J_meV": -40.0}, {"pair": "Mn–Mn", "distance_Å": 4.23, "neighbours": 10, "spins": "40% opposed", "J_meV": -6.6}, {"pair": "Mn–Mn", "distance_Å": 4.88, "neighbours": 12, "spins": "67% opposed", "J_meV": {"from": -26.4, "to": 11.1}}, {"pair": "Mn–Mn", "distance_Å": 5.46, "neighbours": 12, "spins": "67% opposed", "J_meV": {"from": -13.1, "to": -6.9}}, {"pair": "Mn–Mn", "distance_Å": 6.46, "neighbours": 24, "spins": "33% opposed", "J_meV": {"from": -3.1, "to": 1.1}}, {"pair": "Mn–Mn", "distance_Å": 7.32, "neighbours": 4, "spins": "half opposed", "J_meV": -5.3}, {"pair": "Mn–Mn", "distance_Å": 7.32, "neighbours": 6, "spins": "opposed", "J_meV": -1.6}, {"pair": "Mn–Mn", "distance_Å": 7.32, "neighbours": 8, "spins": "half opposed", "J_meV": 0.4}]}, "structure": {"origin_choice": 2, "cell": {"a": 6.901}, "sites": [["Mo", "8a", 0.125, 0.125, 0.125], ["Mn", "16d", 0.5, 0.5, 0.5]], "relaxed_in": "r²SCAN", "starting_structure": "a calculated one from the Open Quantum Materials Database"}, "ground_state": {"method": "r²SCAN", "program": "dft", "energy_above_hull_meV_per_atom": 128, "magnetic_order": "antiferromagnetic"}, "notes_on_the_results": {"notes": ["The state that began with all its spins parallel has moments of quite other sizes, and lies 190 meV per spin above this order in r²SCAN, which is far less than in the model. So its spins don't follow the model, and none of these values can be relied on.", "In this calculation it is a metal.", "All of one atom's couplings add up to: Mn +160 meV. In such a sum each counts as positive where it favours this order. The model fades them out between 12 and 24 Å, and each sum is of the faded ones, though the chief couplings are given whole. Pairs that the crystal's symmetry relates have different couplings in this order, which no Heisenberg model on a rigid lattice would give. One cause may be that the order strains the cell, so that the pairs' lengths differ from those listed by up to 0.12 Å. The couplings are therefore averaged, and then add up to: Mn +113 meV. In the model, parallel spins lie 407 meV per spin above this order, with the structure held.", "Cooled in UppASD, the model ends in another collinear order, 18 meV per spin below this order. That gain is 23.7% of the cooled state's energy. In that state the Mn–Mn pairs at 2.44 Å that are parallel in this order have a mean cosine of −0.50, and the Mn–Mn pairs at 2.44 Å that are opposed in this order have a mean cosine of −0.25. That is for the averaged couplings. With those that were calculated, a small turn lowers this order's energy markedly, so a canted state or another order may lie lower.", "In a classical Monte Carlo (UppASD) the cooled state orders at 236 K, against 574 K in mean field. Since that state isn't the collinear order that was calculated, neither of its temperatures is given as a value. Couplings from small turns may not hold so far from the calculated order, so they suggest only that turning some spins would lower it.", "The response is on a k-mesh of 500 points, with a smearing of 0.1 eV.", "A metal's distant couplings converge slowly. In our test on 142 metals of up to 16 atoms, by the force theorem, a k-mesh 1.5 times as fine, with the couplings faded out by 36 Å, changed the mean-field temperature by a median 1%. It changed those stiffnesses and magnon speeds that we would give as values by a median 3%, and one in ten by over 14%, and it reversed the order's stability against small turns in 9 of the metals.", "The remaining notes are on the crystal's structure and ground state.", "Another structure of this formula, one built by analogy with a form of MoFe₂, in space group P6_3/mmc, lies 29 meV per atom below the crystal.", "In its magnetic order, a distortion strains the crystal by up to 0.5% and shifts atoms by up to 0.06 Å, which is averaged out in the structure that is given."]}, "run_times": {"this_property": ["r²SCAN single point (12 atoms, 96 k-points, spin-polarised, light settings): 9 s on 4 vCPUs (AMD EPYC).", "r²SCAN single point with exchange couplings (12 atoms, 500 k-points, spin-polarised): 13 min on 16 vCPUs (Intel Xeon).", "UppASD, classical Heisenberg Monte Carlo temperature scan with the model's ground state (8 spins and 11,104 couplings per cell, supercells of some thousands of spins): 16 min on 4 vCPUs (Intel Xeon).", "Together these used 4.6 vCPU-hours."]}}